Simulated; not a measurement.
{"material": "amorphous SiO₂/largely crystalline HfO₂ with an oxide layer of 50% Nd and 50% P", "family": "dipole layers between amorphous silica and largely crystalline hafnia", "design": {"dopant": "Nd", "codopant": "P", "share": 50}, "added_cations_1e14_per_cm2": {"Nd": 3.63, "P": 3.63}, "method": "Learned potentials made this structure. NEP89 quenched the two films, and PET-MAD relaxed them, and then, with every mass set to 25 u, melted the middle of the stack at 5000 K, held it at 3200 K for 4.5 ps, cooled it to 1400 K in 9 ps and then to 100 K, and relaxed it. r²SCAN in our DFT code at 500 eV (PAW, Γ point, dipole correction) then relaxed it for up to 12 steps, towards 0.12 eV/Å. Atoms tagged 0 stayed where the potentials put them, and those tagged 2 moved as one body. The undoped stacks' and crystalline oxides' values were calculated beforehand in our DFT code, with the same PAW files. A threshold shift is the vacuum step of a blank, which is the same stack with a layer of HfO₂, less this stack's. The learned potential is poor for open 4f shells, so it melted La in place of Nd, and only the DFT relaxation tells the two apart. There Nd is trivalent, with its 4f electrons held in the core, so their levels are left out of the gap. In trials with P alone, no chain of bonds joined the silica to the hafnia in 3 of 16 cells. The shift of such a cell is that of two separate faces with the oxide between them, and not of a bonded gate stack.", "check_against_measurements": "This method missed its check: for six elements, differences between mean shifts were 0.32 V off, where 0.25 was allowed and predicting no change gives 0.44. That supports a large change's direction, and not its size. The other quantities are unchecked. No measured shift was compared for Nd. No measured shift was compared for P.", "limits": "There is no silicon channel, gate metal or fixed charge, and the layer was put at the interface by hand. The potentials have no explicit long-range electrostatics. PET-MAD's energies favour large dipoles more than r²SCAN's do, so it probably exaggerates differences between layers. The slab's free faces can set its gap. The melt's height is fixed by an assumed volume for each oxide, which the added thickness mostly repeats.", "note": "This is one small glass. Its step scatters from glass to glass by 0.6 to 1.2 V, depending on the layer, so only the mean of many is a prediction. A state's shares are as our DFT code divides it among the atoms, and another division would give other shares.", "caution": "Some of these results are doubtful; see the notes after them.", "zero_of_the_shifts": "The blank only adds HfO₂ to HfO₂, which should shift nothing, yet its vacuum step lies 0.26 ± 0.05 V from that of the stack with no layer, for an unknown cause. So the zero of these shifts is unsure by about that much, and those from the blank were mostly more negative than the measured ones.", "threshold_shift_of_all_cells_V": {"mean": -0.519, "standard_error": 0.081, "cells": 128, "mean_from_the_stack_with_no_layer": -0.254}, "r2SCAN": {"vacuum_step_hafnia_less_silica_eV": -0.057, "slab_gap_eV": 3.62, "highest_filled_state_shares": {"O": 0.96, "Si": 0.0, "Hf": 0.04, "P": 0.0, "Nd": 0.0}, "lowest_empty_state_shares": {"O": 0.39, "Si": 0.0, "Hf": 0.6, "P": 0.0, "Nd": 0.01}, "threshold_shift_V": -1.569, "largest_force_left_eV_per_angstrom": 0.069, "dopants": {"Nd": {"effective_coordination_number": 5.35, "oxygen_bond_angstrom": 2.403, "share_of_its_oxygens_on_Si": 0.38, "share_of_its_oxygens_on_Hf": 0.33}, "P": {"effective_coordination_number": 3.97, "oxygen_bond_angstrom": 1.538, "share_of_its_oxygens_on_Si": 0.12, "share_of_its_oxygens_on_Hf": 0.5}}, "Si_O_Si_bridges": 43, "oxygens_on_one_Si": 10, "O_O_bonds": 0}, "structure_from_the_learned_potentials": {"cell_angstrom": [10.5, 10.5, 30.0], "elements": "O Si O O O O O O O O O O O Si Si Si O O Si Si O O O O Si Si O Si Si O Si O Si O O O O Si O Si Si O O O Si O O O O O Si O O O O O O O Si O Si O Si O O Si Si Si Si O O O O Hf O O O Hf O O O Hf O O Hf O O Hf Hf O O Hf O O O O Hf O O O O Hf Hf O Hf O Hf Hf O Hf O O O Hf O O Hf O O Hf O O O Hf Hf O Hf O O O O Hf Hf O O Hf O O O O O Hf O O P O O Nd O P Nd O O O O O O P Nd O O O O O O Nd O P", "tags": "100110001110111100110010000011100110110001111101011010011110000111001100121121222111221122211111122121222221211212221121221121112212211221112221111111111111111111111111", "positions_angstrom": [[8.399, 10.249, 11.555], [8.002, 7.991, 6.114], [7.133, 3.147, 7.485], [7.857, 6.675, 9.605], [1.383, 5.499, 10.751], [8.863, 3.274, 5.577], [6.727, 7.056, 5.727], [1.797, 2.548, 8.564], [9.711, 5.201, 12.173], [5.135, 0.323, 14.857], [3.766, 6.096, 11.213], [3.029, 1.208, 6.65], [0.672, 9.405, 11.666], [6.967, 0.389, 11.081], [0.312, 4.414, 11.32], [6.596, 0.276, 14.199], [7.755, 9.486, 5.452], [6.931, 1.698, 5.228], [4.748, 4.697, 11.193], [2.298, 9.598, 11.83], [6.109, 5.636, 7.86], [7.339, 0.576, 7.588], [10.215, 3.754, 9.984], [2.779, 5.827, 8.465], [5.842, 5.8, 6.273], [6.678, 1.872, 8.355], [9.803, 2.257, 8.033], [6.895, 0.259, 6.029], [4.624, 9.118, 9.652], [1.094, 3.198, 12.105], [9.807, 6.487, 13.2], [10.271, 7.116, 8.245], [10.006, 3.238, 6.714], [2.325, 0.786, 12.108], [8.784, 6.115, 14.416], [5.298, 10.439, 6.032], [6.062, 5.186, 10.42], [8.597, 5.37, 15.826], [10.113, 4.796, 7.16], [2.876, 5.554, 6.866], [8.895, 7.682, 8.903], [7.058, 1.642, 9.976], [9.856, 5.029, 16.729], [5.846, 9.905, 10.419], [9.58, 9.086, 11.476], [10.468, 1.122, 13.346], [8.03, 8.326, 7.698], [3.664, 3.981, 10.153], [1.516, 6.285, 6.28], [6.351, 0.768, 12.599], [0.814, 1.565, 12.067], [4.183, 9.732, 8.197], [4.921, 3.956, 12.563], [0.881, 2.665, 6.065], [4.234, 6.1, 6.142], [9.448, 8.743, 9.924], [2.902, 8.791, 13.044], [3.238, 9.235, 10.52], [2.802, 5.378, 10.01], [3.01, 3.944, 6.672], [10.464, 6.344, 6.821], [6.355, 4.455, 5.457], [4.367, 0.51, 7.235], [0.802, 6.625, 13.709], [0.317, 1.323, 10.494], [6.299, 6.344, 9.305], [2.219, 2.569, 6.984], [7.271, 3.165, 5.872], [0.311, 2.414, 9.286], [5.266, 7.617, 9.426], [9.401, 7.14, 5.815], [5.075, 1.674, 8.138], [7.0, 2.052, 20.267], [9.216, 10.178, 24.344], [6.231, 10.178, 19.422], [3.825, 7.643, 21.091], [5.716, 8.714, 22.951], [7.829, 0.989, 18.725], [2.216, 0.937, 22.764], [2.217, 3.463, 22.953], [7.466, 0.972, 24.72], [7.403, 6.21, 18.751], [2.852, 1.591, 15.686], [4.33, 6.214, 17.317], [7.465, 7.596, 23.241], [3.964, 6.222, 24.712], [5.662, 7.008, 19.493], [5.156, 1.343, 20.38], [2.216, 10.18, 24.346], [3.967, 9.03, 24.772], [9.214, 0.932, 22.761], [5.692, 8.66, 20.645], [9.25, 0.129, 20.01], [3.13, 8.57, 18.836], [9.585, 1.814, 18.044], [7.559, 8.039, 21.102], [7.774, 8.568, 16.447], [3.966, 0.972, 24.716], [2.216, 8.713, 22.953], [5.136, 6.427, 14.944], [5.717, 6.189, 22.759], [2.252, 3.955, 20.71], [3.966, 2.347, 23.245], [9.216, 3.458, 22.956], [5.716, 4.931, 24.341], [7.463, 3.782, 24.771], [3.964, 7.598, 23.242], [0.314, 1.586, 19.576], [7.465, 9.03, 24.768], [3.623, 6.619, 19.257], [4.202, 10.134, 21.001], [0.467, 3.779, 24.771], [6.436, 4.558, 18.369], [5.717, 10.181, 24.344], [9.218, 8.709, 22.953], [0.463, 6.22, 24.721], [9.312, 8.633, 20.158], [3.86, 4.535, 19.435], [9.219, 6.182, 22.76], [2.375, 9.292, 20.617], [2.21, 6.186, 22.762], [3.967, 3.781, 24.77], [1.324, 9.571, 16.569], [0.392, 5.35, 18.394], [0.466, 7.592, 23.246], [1.818, 0.371, 19.511], [4.753, 3.675, 17.842], [9.305, 5.952, 19.396], [0.467, 9.029, 24.772], [7.465, 6.223, 24.712], [4.55, 1.798, 18.492], [2.216, 4.93, 24.344], [7.465, 2.345, 23.246], [0.577, 8.332, 21.077], [3.746, 2.586, 21.126], [0.466, 2.344, 23.245], [5.716, 3.464, 22.95], [7.635, 6.369, 16.691], [7.525, 9.535, 14.564], [0.664, 2.658, 21.195], [5.719, 0.938, 22.764], [9.216, 4.929, 24.344], [0.464, 0.97, 24.716], [8.127, 10.392, 17.013], [0.527, 8.368, 17.139], [2.856, 3.806, 16.941], [1.111, 3.524, 19.015], [3.002, 6.614, 13.649], [5.426, 3.201, 15.654], [2.216, 3.038, 15.774], [3.682, 10.162, 16.942], [1.215, 6.993, 17.286], [6.97, 2.264, 17.254], [2.626, 3.747, 14.471], [7.388, 1.677, 14.824], [1.8, 5.864, 19.88], [3.441, 8.025, 15.799], [4.691, 7.199, 16.156], [4.046, 2.076, 13.54], [8.017, 8.185, 18.489], [5.689, 8.289, 16.687], [7.854, 3.921, 15.522], [0.084, 8.755, 18.543], [9.233, 7.835, 12.454], [0.725, 2.812, 15.933], [10.039, 0.862, 15.64], [9.804, 8.265, 16.179], [6.877, 2.774, 15.837]]}, "structure_after_r2SCAN": {"cell_angstrom": [10.5, 10.5, 30.0], "elements": "O Si O O O O O O O O O O O Si Si Si O O Si Si O O O O Si Si O Si Si O Si O Si O O O O Si O Si Si O O O Si O O O O O Si O O O O O O O Si O Si O Si O O Si Si Si Si O O O O Hf O O O Hf O O O Hf O O Hf O O Hf Hf O O Hf O O O O Hf O O O O Hf Hf O Hf O Hf Hf O Hf O O O Hf O O Hf O O Hf O O O Hf Hf O Hf O O O O Hf Hf O O Hf O O O O O Hf O O P O O Nd O P Nd O O O O O O P Nd O O O O O O Nd O P", "tags": "100110001110111100110010000011100110110001111101011010011110000111001100121121222111221122211111122121222221211212221121221121112212211221112221111111111111111111111111", "positions_angstrom": [[8.432, 10.437, 11.46], [8.002, 7.991, 6.114], [7.133, 3.147, 7.485], [7.867, 6.688, 9.615], [1.4, 5.642, 10.742], [8.863, 3.274, 5.577], [6.727, 7.056, 5.727], [1.797, 2.548, 8.564], [9.667, 5.42, 12.03], [5.113, 0.66, 14.75], [3.793, 6.163, 11.235], [3.029, 1.208, 6.65], [0.708, 9.588, 11.466], [6.977, 0.51, 11.021], [0.279, 4.58, 11.252], [6.569, 0.604, 14.073], [7.755, 9.486, 5.452], [6.931, 1.698, 5.228], [4.777, 4.76, 11.204], [2.302, 9.804, 11.748], [6.109, 5.636, 7.86], [7.339, 0.576, 7.588], [10.265, 3.911, 9.88], [2.779, 5.827, 8.465], [5.842, 5.8, 6.273], [6.678, 1.872, 8.355], [9.803, 2.257, 8.033], [6.895, 0.259, 6.029], [4.676, 9.174, 9.646], [0.991, 3.357, 12.073], [9.816, 6.709, 13.053], [10.271, 7.116, 8.245], [10.006, 3.238, 6.714], [2.315, 0.992, 12.038], [8.731, 6.467, 14.225], [5.298, 10.439, 6.032], [6.058, 5.218, 10.379], [8.537, 5.73, 15.624], [10.113, 4.796, 7.16], [2.876, 5.554, 6.866], [8.895, 7.682, 8.903], [7.064, 1.761, 9.944], [9.819, 5.369, 16.486], [5.923, 9.972, 10.337], [9.61, 9.287, 11.341], [10.448, 1.227, 13.288], [8.03, 8.326, 7.698], [3.641, 4.034, 10.221], [1.516, 6.285, 6.28], [6.292, 0.961, 12.463], [0.773, 1.727, 12.035], [4.183, 9.732, 8.197], [5.07, 4.016, 12.538], [0.881, 2.665, 6.065], [4.234, 6.1, 6.142], [9.411, 8.858, 9.817], [2.844, 9.008, 12.986], [3.31, 9.389, 10.513], [2.816, 5.444, 10.033], [3.01, 3.944, 6.672], [10.464, 6.344, 6.821], [6.355, 4.455, 5.457], [4.367, 0.51, 7.235], [0.804, 6.771, 13.581], [0.245, 1.46, 10.491], [6.308, 6.377, 9.292], [2.219, 2.569, 6.984], [7.271, 3.165, 5.872], [0.304, 2.509, 9.269], [5.285, 7.657, 9.431], [9.401, 7.14, 5.815], [5.075, 1.674, 8.138], [7.028, 2.586, 19.997], [9.242, 10.83, 24.065], [6.265, 10.7, 19.157], [3.838, 8.203, 20.816], [5.742, 9.367, 22.672], [7.84, 1.488, 18.485], [2.242, 1.59, 22.485], [2.243, 4.115, 22.673], [7.493, 1.624, 24.441], [7.406, 6.61, 18.556], [2.858, 1.995, 15.516], [4.297, 6.673, 17.091], [7.491, 8.248, 22.961], [3.991, 6.875, 24.433], [5.685, 7.49, 19.261], [5.177, 1.888, 20.141], [2.243, 10.832, 24.066], [3.993, 9.682, 24.493], [9.24, 1.584, 22.482], [5.717, 9.185, 20.359], [9.275, 0.636, 19.77], [3.146, 9.078, 18.561], [9.625, 2.25, 17.768], [7.575, 8.602, 20.843], [7.765, 8.97, 16.27], [3.993, 1.624, 24.436], [2.243, 9.365, 22.674], [5.115, 6.864, 14.743], [5.743, 6.841, 22.48], [2.256, 4.485, 20.43], [3.992, 3.0, 22.966], [9.242, 4.11, 22.677], [5.742, 5.584, 24.062], [7.489, 4.434, 24.491], [3.991, 8.251, 22.963], [0.324, 2.1, 19.334], [7.491, 9.682, 24.488], [3.642, 7.125, 19.027], [4.226, 10.68, 20.721], [0.494, 4.431, 24.491], [6.393, 5.018, 18.07], [5.743, 10.833, 24.065], [9.244, 9.361, 22.673], [0.49, 6.872, 24.441], [9.334, 9.159, 19.924], [3.86, 5.05, 19.159], [9.246, 6.834, 22.48], [2.403, 9.834, 20.352], [2.237, 6.839, 22.483], [3.993, 4.434, 24.491], [1.332, 10.054, 16.331], [0.4, 5.789, 18.097], [0.492, 8.245, 22.967], [1.826, 0.896, 19.241], [4.69, 4.163, 17.555], [9.32, 6.304, 19.126], [0.493, 9.681, 24.493], [7.492, 6.875, 24.433], [4.534, 2.309, 18.249], [2.242, 5.583, 24.064], [7.491, 2.997, 22.967], [0.614, 8.877, 20.806], [3.793, 3.168, 20.852], [0.493, 2.996, 22.965], [5.742, 4.116, 22.671], [7.636, 6.782, 16.493], [7.503, 9.868, 14.395], [0.659, 3.231, 20.918], [5.745, 1.59, 22.484], [9.242, 5.582, 24.065], [0.49, 1.622, 24.437], [8.105, 10.817, 16.809], [0.518, 8.844, 16.876], [2.79, 4.291, 16.62], [1.142, 3.994, 18.72], [2.986, 6.873, 13.56], [5.364, 3.534, 15.417], [2.186, 3.43, 15.498], [3.648, 10.576, 16.728], [1.168, 7.455, 16.979], [6.992, 2.704, 17.014], [2.649, 4.057, 14.167], [7.34, 2.039, 14.604], [1.797, 6.363, 19.595], [3.42, 8.467, 15.583], [4.671, 7.661, 15.941], [3.999, 2.275, 13.421], [8.043, 8.587, 18.279], [5.668, 8.735, 16.488], [7.755, 4.33, 15.242], [0.078, 9.225, 18.28], [9.281, 8.064, 12.326], [0.704, 3.176, 15.611], [10.028, 1.171, 15.554], [9.804, 8.81, 15.903], [6.828, 3.159, 15.59]]}, "notes_on_the_results": {"known_limit": "Where our DFT code holds a lanthanide's 4f shell in the core, it uses pslibrary's PAW files with an added f projector. That projector was set by agreement with VASP, so a repeat in VASP isn't wholly independent. "}, "run_times": ["melt and quench of 2 cells with the learned potential PET-MAD, 64 runs (168 atoms): 2,090 to 5,038 s each on 4 vCPUs (AMD EPYC, Intel Xeon).", "r²SCAN relaxation in our DFT code, 128 runs (168 atoms): 156 to 801 s each on 16 vCPUs (AMD EPYC, Intel Xeon).", "HSE06 single point in our DFT code, 4 runs (168 atoms): 459 to 855 s each on 16 vCPUs (AMD EPYC, Intel Xeon)."]}